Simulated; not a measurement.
{"formula": "C12H12FeN10O2", "space_group": "P2_1/c", "property": "Mössbauer parameters", "of": {"nucleus": "57Fe"}, "method": {"name": "r²SCAN+rVV10", "program": "dft", "known_error": "In our tests its isomer shifts missed 37 measured ones by 0.07 mm/s on average, and its splittings were typically a quarter off, but far more in FeSi, FeP and FeSe and where d orbitals are nearly degenerate."}, "notes": ["The parameters are for atoms at rest. Velocities are for the γ ray of 14.41 keV. The splitting has the sign of eQVzz, for the excited level's tabulated quadrupole moment Q of +160 mb (Stone, IAEA, INDC(NDS)-0833, 2021).", "The isomer shift is against α-iron, at room temperature, from the density at the nucleus by a straight line that is fitted to the measured shifts of 37 sites."], "caution": "The crystal's structure or ground state is in some doubt; see the notes after the results.", "values": {"sites": {"Fe": {"isomer_shift_mm_per_s": 0.48, "quadrupole_splitting_mm_per_s": 1.39, "Vzz_1e21_V_per_m2": 8.16, "asymmetry": 0.38, "Vzz_axis": "towards a neighbouring O"}}}, "structure": {"cell": {"a": 7.883, "b": 12.343, "c": 6.983, "beta": 98.57}, "sites": [["Fe", "2a", 0, 0, 0], ["C", "4e", 0.0855, 0.2156, 0.959], ["C", "4e", 0.2264, 0.1596, 0.8934], ["C", "4e", 0.3148, -0.0101, 0.8108], ["C", "4e", 0.3681, 0.2089, 0.8346], ["C", "4e", 0.4571, 0.034, 0.7445], ["C", "4e", 0.4866, 0.1448, 0.759], ["O", "4e", 0.143, 0.0092, 0.2613], ["N", "4e", 0.0497, 0.1797, 0.4706], ["N", "4e", 0.0416, 0.6549, 0.4891], ["N", "4e", 0.1032, 0.677, 0.9679], ["N", "4e", 0.1587, 0.7245, 0.4434], ["N", "4e", 0.2007, 0.0506, 0.8869], ["H", "4e", 0.1088, 0.0692, 0.3429], ["H", "4e", 0.1387, 0.5578, 0.8389], ["H", "4e", 0.2913, 0.5965, 0.3068], ["H", "4e", 0.3815, 0.2039, 0.3461], ["H", "4e", 0.4011, 0.6808, 0.788], ["H", "4e", 0.4524, 0.4815, 0.8122]], "relaxed_in": "r²SCAN+rVV10", "starting_structure": "a measured one from the Crystallography Open Database"}, "ground_state": {"method": "r²SCAN+rVV10", "program": "dft", "energy_above_hull_meV_per_atom": 229, "magnetic_order": "none"}, "notes_on_the_results": {"notes": ["By Löwdin's projections, Fe's d orbitals hold 6.61 electrons, and dxy + dx²−y² − (dxz + dyz)/2 − dz² is +0.19, with z along the axis of Vzz. These counts move charge from anions to cations, so they compare only between sites with like neighbours, and to about 0.03 electron. A positive imbalance makes Vzz more positive, but uneven p orbitals, which aren't counted, often outweigh it.", "The remaining notes are on the crystal's structure and ground state.", "Its volume ends 12% smaller than in the measured structure from which it began. The calculation leaves out thermal and zero-point expansion.", "An atom of Fe has a shortest bond of 1.94 Å, against 2.14 in the starting structure. So it may have ended in a lower spin state than the real crystal's, and then the structure, moments and gap aren't the real one's.", "In our tests on crystals of molecules, so narrow a gap in r²SCAN+rVV10 was typically 40 to 50% narrower than HSE06's."]}, "run_times": {"this_property": ["r²SCAN+rVV10 single point with electric field gradients (74 atoms, 60 k-points): 46 s on 16 vCPUs (Intel Xeon).", "r²SCAN+rVV10 single point (74 atoms, 60 k-points): 44 s on 16 vCPUs (Intel Xeon).", "Together these used 24 vCPU-minutes."]}}